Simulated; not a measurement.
{"formula": "Al5Ge", "space_group": "Cmmm", "property": "electron–phonon coupling and superconductivity", "method": {"name": "Harmonic phonons and their coupling to the electrons by linear response in r²SCAN, without spin–orbit coupling, and then the isotropic Eliashberg equations, with an assumed μ* of 0.13, the conventional value (arXiv:cond-mat/9604124), which we take at the phonons' root mean square energy", "program": "dft", "known_error": "In our tests on 39 superconductors it gave 0.3 to 5.5 times the measured transition temperature, and typically 1.3 times, on 20 its λ was typically 1.5 times the value inferred from experiment, and a few metals that hardly superconduct, or don't, got transitions of up to 12 K."}, "notes": ["The mesh of phonons stands for a supercell 12 Å wide. The electrons' smearing of 0.4 eV, with which the phonons were calculated, can hide a weak charge-density wave. For the sums over the Fermi surface, the phonons and their coupling were interpolated onto a much denser mesh.", "Our own script gets the gap at 0 K, which is Δ and not 2Δ, from the isotropic transition by Mitrović's fit, the coherence length from that gap, and the penetration depth from λ and the plasma energy, as means over directions for a crystal without defects."], "values": {"electron_phonon_coupling_lambda": 0.7, "lambda_by_the_element_that_moves": {"Al": 0.45, "Ge": 0.25}, "three_lowest_branches_share_of_lambda_percent": 42, "most_strongly_coupled_share_of_the_zone_that_gives_half_of_lambda_percent": 41, "superconducting_temperature_K": 4.2, "superconducting_temperature_at_other_mu_star_K": {"0.10": 5.8, "0.16": 2.9}, "superconducting_temperature_anisotropic_K": 4.5, "superconducting_temperature_by_mcmillans_formula_K": 4.8, "superconducting_temperature_by_allen_and_dynes_formula_K": 5.0, "superconducting_gap_meV": 0.66, "gap_spread_percent": 44, "london_penetration_depth_nm": 24, "coherence_length_nm": 260, "sommerfeld_coefficient_with_phonon_enhancement_mJ_per_K2_per_mol_of_formula_units": 8.9, "states_of_both_spins_at_fermi_level_per_eV_per_atom": 0.37, "plasma_energy_eV": 10.9, "root_mean_square_fermi_speed_1e6_m_per_s": 1.41, "coupling_weighted_logarithmic_mean_phonon_energy_meV": 16, "coupling_weighted_root_mean_square_phonon_energy_meV": 22, "lambda_times_mean_square_phonon_energy_meV2": 340, "phonon_energy_below_which_half_of_lambda_lies_meV": 16, "highest_phonon_energy_meV": 41}, "structure": {"cell": {"a": 3.998, "b": 12.107, "c": 4.027}, "sites": [["Al", "2a", 0, 0, 0], ["Al", "4i", 0, 0.3309, 0], ["Al", "4j", 0, 0.1693, 0.5], ["Ge", "2c", 0.5, 0, 0.5]], "relaxed_in": "r²SCAN", "starting_structure": "a calculated one from the Alexandria database"}, "ground_state": {"method": "r²SCAN", "program": "dft", "energy_above_hull_meV_per_atom": 105, "magnetic_order": "none"}, "notes_on_the_results": {"notes": ["The anisotropic transition temperature is from equations that let the gap vary over the Fermi surface, and follow the density of states away from the Fermi level. At a quarter of that temperature, the middle 90% of the states at the Fermi level have gaps of 0.53 to 0.83 meV, a spread of 44% of their mean.", "With an eighth of the points on the mesh for the Fermi surface, λ comes out within 1%, and the transition within 0.1 K. The full mesh's density of states is within 3% of the converged one. The phonons' own mesh wasn't refined. The phonons were calculated directly at none of the wavevectors that would double the primitive cell, so an instability there could be missed."]}, "run_times": {"this_property": ["r²SCAN single point, 2 runs (6 atoms): 4 s (120 k-points) and 6 s (900 k-points) on 4 vCPUs (Intel Xeon).", "r²SCAN relaxation (6 atoms, 400 k-points, 10 steps): 10 s on 4 vCPUs (AMD EPYC).", "r²SCAN relaxation (6 atoms, 900 k-points, 7 steps): 7 s on 16 vCPUs (Intel Xeon).", "r²SCAN DFPT electron–phonon coupling with its ground state, Boltzmann resistivity and Eliashberg equations (6 atoms, 405 k-points, 15-point q-mesh, 7,680-point fine k- and q-mesh): 36 min on 16 vCPUs (Intel Xeon).", "Together these used 9.7 vCPU-hours."]}}